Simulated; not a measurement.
{"formula": "Ag2S", "space_group": "P4/nmm", "property": "refractive index and optical absorption", "method": {"name": "r²SCAN by independent particles, moved to HSE06's gap, without excitons, local fields, phonons or spin–orbit coupling", "program": "dft", "known_error": "In our tests on 54 crystals with direct gaps over 1.2 eV, it missed the refractive index measured below the gap by 3% on average, while Abbe numbers were about a quarter too high, and absorption near the edge was often only half the measured."}, "notes": ["Local fields would lower the index and the absorption most for light polarised perpendicular to its layers. In our tests on four layered semiconductors, that index less the one within the layers was 0.2 to 0.6 too high, so a large birefringence may be half the real one, and a small one many times too small or of the wrong sign.", "The onsets share the error of HSE06's gap. In our tests on 80 compounds of Cu or Ag, HSE06 missed the measured gap by 0.35 eV on average, and was usually too narrow.", "The remaining notes are on the crystal's structure and ground state.", "r²SCAN puts Cu's and Ag's filled d levels too high, so such a compound's gap is typically 0.6 to 1.1 eV too narrow, and can close."], "caution": "Some of these results are doubtful; see the notes after them.", "values": {"refractive_index_at_long_wavelengths": 2.67, "electronic_permittivity": 7.12, "refractive_index_at_589_nm": 3.05, "refractive_index_at_589_nm_by_polarisation": {"across c": 3.22, "along c": 2.68}, "birefringence_at_long_wavelengths": 0.272, "birefringence_at_589_nm": 0.536, "abbe_number": null, "onset_of_direct_absorption_at_1_per_μm_eV": 2.33, "onset_above_band_gap_eV": 1.16, "onset_of_direct_absorption_at_10_per_μm_eV": 2.57, "direct_absorption_at_589_nm_per_μm": 0, "efficiency_of_an_ideal_solar_cell_0.5_μm_thick_by_direct_absorption_percent": 6.4}, "measured": ["Measured on Ag2S (P21/c): refractive index 3.55 (at 589 nm, only one index listed).", "Measured on Ag2S (P21/c): refractive index 3.55 (at 589 nm)."], "structure": {"origin_choice": 2, "cell": {"a": 5.816, "c": 4.005}, "sites": [["Ag", "4d", 0, 0, 0], ["S", "2c", 0.25, 0.25, 0.3277]], "relaxed_in": "r²SCAN", "starting_structure": "a calculated one from the Materials Project"}, "ground_state": {"method": "r²SCAN", "program": "dft", "energy_above_hull_meV_per_atom": 15, "magnetic_order": "none"}, "notes_on_the_results": {"notes": ["Every transition is moved up by 0.57 eV, which makes the least direct gap 2.33 eV, as in HSE06. The band gap in HSE06 is 1.17 eV, and without phonons nothing is absorbed between the two.", "The transition across r²SCAN's least direct gap, at Γ, is allowed: its Kane energy 2|p|²/m is 7.06 eV, as a mean over polarisations (11 across c and 0.00 along c). That is summed over the 2 transitions within about 0.03 eV of the lowest.", "Some polarisation reaches 1 per μm at 2.33 eV, and at 3.27 eV all of them do, a spread of 0.94 eV. By axis, it is first reached at 2.33 eV across c and 3.27 eV along c.", "Up to 9 eV, the mean ε₂, smoothed by 0.1 eV, has a peak of 10 at 4.6 eV.", "The mean index rises by 0.5325 from 656 to 486 nm, for an Abbe number of 3.9, which doesn't count, since the crystal absorbs at or near those wavelengths.", "Sunlight (AM1.5G) offers 41.4 mA/cm² above the band gap of 1.17 eV, of which a film 500 nm thick on a mirror, with no reflection at its front, absorbs 8.3 by direct transitions. With only the radiative loss of a perfect absorber with that gap, a film's efficiency would be 6.4%. With so indirect a gap a real film also absorbs with a phonon's help, as silicon does, and could be far more efficient.", "Spin–orbit coupling, which is left out, narrows the band gap by 0.07 eV, and may move the onsets by as much.", "The remaining notes are on the crystal's structure and ground state.", "The crystal's relaxation began in space group P2_1 with 6 atoms in the primitive cell, and ended within 0.03 Å of the higher symmetry of space group P4/nmm.", "The crystal lies 15 meV per atom above another structure of this formula, one from the Materials Project in space group Cmcm."]}, "run_times": {"this_property": ["HSE06 single point with band energies (6 atoms, 112 k-points, bands at 1 k-point): 17 s on 16 vCPUs (AMD EPYC).", "HSE06 single point (6 atoms, 112 k-points): 21 s on 16 vCPUs (AMD EPYC).", "r²SCAN single point with independent-particle optics (6 atoms, 216 k-points, 70 bands, k·p interpolation between the k-points): 54 s on 4 vCPUs (AMD EPYC).", "r²SCAN single point with independent-particle optics (6 atoms, 216 k-points, 1 k-point for the optics, 11 empty bands): 27 s on 4 vCPUs (AMD EPYC).", "Together these used 16 vCPU-minutes."]}}